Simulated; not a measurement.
{"property": "core-level binding energies and their shifts (XPS)", "surface": "bare Mo(110)", "species": "Si2Cl6 (hexachlorodisilane), adsorbed whole. 4 of its Cl are each bonded to 1 Mo of the surface.", "structure_from": "r²SCAN+rVV10 in our DFT code relaxed it, after a search with a learned potential. It's the lowest structure found in which the adsorbate stays whole, but the search also met a lower product of a reaction. In that functional it lies at -1.01 eV from the clean slab and the free adsorbate.", "series": ["Core levels after adsorption of Si2Cl6 on the close-packed faces of bare metals, changing the metal", "Core levels after adsorption of Si2Cl6 on the metals, nitrides and oxides that meet in selective deposition, changing the surface"], "slab": "The slab was cut from the bulk crystal, with 4 atomic layers. The lowest 2 are held at the bulk's places. Here its cell has 64 Mo, 2 Si and 6 Cl in all, on 1.12 nm², which makes 0.89 of the added species per nm².", "definition": "A binding energy is the energy that takes one electron out of that atom's core shell, with the other electrons relaxed and the nuclei held, as in the main line of an X-ray photoelectron spectrum (XPS). It counts from the Fermi level. For a shift from a gas, the clean face's work function is added. A shift is this line less the other, so that a positive one is a higher binding energy. Its initial-state part is the change in the depth of the shell's Kohn–Sham level without a hole, and its final-state part is the rest, which is negative where the hole is better screened. Satellites, multiplets and vibrations are left out.", "method": "Plane-wave PAW DFT in VASP 6.6.1, in r²SCAN, RPBE and PBEsol, all on that one structure, with a cutoff of 450 eV, real-space projectors, Gaussian smearing of 0.15 eV, a Γ-centred 3×3 mesh, and the Coulomb kernel cut off across the vacuum. The PAW files are Mo_sv, Si_GW and Cl_GW. Each energy is the difference of two self-consistent total energies, with and without the hole (ΔSCF). The hole is spherical and has no spin, and the rest of the core is frozen. The runs have no spin. The electron goes to the Fermi level. Our own classical correction, for a charge and its mirror image with the calculated dipole, takes out the repulsion of the hole's periodic images. Charges are Bader's, from critic2, and count the hole's own. They're only a rough guide to a shift, since a hole makes its atom's basin swell, and the border between two atoms of one element moves easily. So a species' gain of Bader electrons overstates what the hole draws from the slab, most of all where its atom is bonded to the surface. A bond here is a distance within about 0.4 Å of the sum of two covalent radii.", "scale": "The calculation gives only differences, so each functional is made to match one measured line of each element, which no shift depends on: Si 2p3/2 at 107.1 eV in SiH4 gas (our estimate from the 107.3 eV that Ozaki et al., 2016 give for Si 2p, which we take for the doublet's centre); Cl 2p3/2 at 207.39 eV in HCl gas (as given by Beach, 1985); Mo 3d5/2 at 227.9 eV from the Fermi level in molybdenum (as given by the X-Ray Data Booklet).", "known_errors": "Our lab check was on faces of metals, clean and with atoms or small molecules. r²SCAN missed 19 measured shifts of the substrate's own top atoms by 0.07 eV on average, or 20% of their mean size (RPBE by 0.06 eV and PBEsol by 0.06 eV), and by 0.1 at most, and had the right sign in 15 of the 15 of 0.2 eV or more. It missed 34 binding energies by 0.20 eV on average, or 0.05% (RPBE by 0.26 eV and PBEsol by 0.27 eV), and by 0.7 at most. In a change of those from one species or surface to another it missed by 0.29 eV, or 23% of the changes' mean size. That met our own marks. It had no case like this one, with such a species on this sort of substrate, so these values' errors may be larger. On the molecules by which we chose the PAW files, r²SCAN's shifts differed on average from those of all-electron PySCF, whose whole core relaxes, by 0.18 eV for Si (7%; 6 molecules; 0.11 eV in the final-state part alone), 0.09 eV for Cl (3%; 7 molecules; 0.03 eV in the final-state part alone) and 0.17 eV for Mo (3%; 4 molecules; 0.04 eV in the final-state part alone). In tests on Al, Cu or Ru, a line moved by 0.02 eV on average and 0.07 at most with the holes twice as far apart, at the same coverage (6 holes, in PBEsol); by 0.01 eV on average and 0.02 at most with a finer k-mesh (6 holes, in PBEsol); by 0.04 eV on average and 0.14 at most with a cutoff of 600 eV and exact projectors (6 holes, in r²SCAN). At the top of a tall species the holes' distance moved one by 0.11 eV. No thicker slab of a metal was tested. No shift of a surface species from a free molecule was checked against measurements, and such a one also has the error of the face's vacuum level. The lines are for this coverage, and include the field of the species in the other cells. In three PBEsol tests outside metals, a quarter of the coverage moved a line by 0.14 to 0.37 eV, or 14 to 27% of the species' change to the vacuum level. A line also depends on its structure: bonds 0.02 Å shorter moved one molecule's Hf 4f by 0.22 eV.", "substrate": {"about": "Its own lines are of a hole in a supercell of 64 atoms of the bulk crystal, at the slab's calculated lattice. The scales' crystals have lattices of their own, so even a pure metal's line can differ a little from the one that sets its scale.", "binding_energy_eV": {"Mo 3d5/2": {"r²SCAN": 227.9, "RPBE": 227.9, "PBEsol": 227.9}}, "clean_face's_work_function_eV": {"r²SCAN": 4.63, "RPBE": 4.45, "PBEsol": 4.74}, "work_function_with_the_species_in_r²SCAN_eV": 3.73}, "lines": [{"line": "Si 2p3/2", "atom": "Si1", "which_is": "Si in Si2Cl6, bonded to 3 Cl and Si", "atoms_like_it_with_itself": 2, "bond_lengths_ang": {"Cl": [2.04, 2.07, 2.07], "Si": [2.33]}, "height_over_the_clean_face's_outermost_heavy_atom_ang": 3.6, "binding_energy_eV": {"r²SCAN": 102.59, "RPBE": 102.35, "PBEsol": 102.36}, "shifts": [{"from": "free Si2Cl6's Si bonded to 3 Cl and Si", "eV": {"r²SCAN": -1.96, "RPBE": -2.16, "PBEsol": -1.95}, "initial-state_part_in_r²SCAN_eV": 1.08, "final-state_part_in_r²SCAN_eV": -3.04}], "in_r²SCAN": {"bader_charge_without_and_with_the_hole_e": [2.08, 0.92], "species'_gain_of_bader_electrons_with_the_hole": 1.06, "correction_for_the_hole's_images_already_included_eV": 0.0}}, {"line": "Cl 2p3/2", "atom": "Cl2", "which_is": "Cl in Si2Cl6, bonded to Si, and to Mo of the surface", "atoms_like_it_with_itself": 4, "bond_lengths_ang": {"Si": [2.07], "surface Mo": [2.73]}, "height_over_the_clean_face's_outermost_heavy_atom_ang": 2.8, "binding_energy_eV": {"r²SCAN": 200.62, "RPBE": 200.47, "PBEsol": 200.45}, "shifts": [{"from": "free Si2Cl6's Cl bonded to Si", "eV": {"r²SCAN": -1.2, "RPBE": -1.41, "PBEsol": -1.23}, "initial-state_part_in_r²SCAN_eV": 1.5, "final-state_part_in_r²SCAN_eV": -2.7}], "in_r²SCAN": {"bader_charge_without_and_with_the_hole_e": [-0.78, -0.2], "species'_gain_of_bader_electrons_with_the_hole": 0.72, "range_of_the_like_atoms'_initial-state_shifts_from_this_one_eV": [-0.01, 0.15], "correction_for_the_hole's_images_already_included_eV": 0.0}}, {"line": "Cl 2p3/2", "atom": "Cl3", "which_is": "Cl in Si2Cl6, bonded to Si", "atoms_like_it_with_itself": 2, "bond_lengths_ang": {"Si": [2.04]}, "height_over_the_clean_face's_outermost_heavy_atom_ang": 5.5, "doubt": "The hole draws much of an electron from the slab, although it lies over 4 Å above the surface. That state may be weak in a spectrum, whose main line would then lie higher.", "binding_energy_eV": {"r²SCAN": 200.61, "RPBE": 200.43, "PBEsol": 200.4}, "shifts": [{"from": "free Si2Cl6's Cl bonded to Si", "eV": {"r²SCAN": -1.21, "RPBE": -1.45, "PBEsol": -1.28}, "initial-state_part_in_r²SCAN_eV": 0.98, "final-state_part_in_r²SCAN_eV": -2.19}], "in_r²SCAN": {"bader_charge_without_and_with_the_hole_e": [-0.73, -0.1], "species'_gain_of_bader_electrons_with_the_hole": 0.91, "correction_for_the_hole's_images_already_included_eV": -0.06}}, {"line": "Mo 3d5/2", "atom": "Mo4", "which_is": "surface Mo bonded to 10 Mo, and to Cl of the species", "atoms_like_it_with_itself": 4, "bond_lengths_ang": {"Mo": "2.67 to 3.18", "species Cl": [2.73]}, "height_over_the_clean_face's_outermost_heavy_atom_ang": 0.1, "binding_energy_eV": {"r²SCAN": 227.74, "RPBE": 227.73, "PBEsol": 227.74}, "shifts": [{"from": "the substrate's own line", "eV": {"r²SCAN": -0.16, "RPBE": -0.17, "PBEsol": -0.15}, "initial-state_part_in_r²SCAN_eV": -0.01, "final-state_part_in_r²SCAN_eV": -0.15}], "in_r²SCAN": {"bader_charge_without_and_with_the_hole_e": [0.06, -0.38], "correction_for_the_hole's_images_already_included_eV": 0.0}}], "agreement_of_the_functionals": {"shifts_whose_sign_they_agree_on": 4, "shifts_whose_sign_they_disagree_on": 0, "their_mean_span": "0.17 eV, or 15% of the shifts' mean size"}, "clean_face's_top_atoms'_binding_energies_in_r²SCAN_eV": ["Mo bonded to 10 Mo, 0.0 Å deep: 227.71", "Mo bonded to 14 Mo, 2.1 Å deep: 228.03"], "structure": {"about": "In Å, with z along the outward normal. The atoms with lines are numbered, and the rest of the species and the slab's nearest atoms follow.", "cell_ang": [[10.891, 0.0, 0.0], [-3.63, 10.268, 0.0], [0.0, 0.0, 23.0]], "atoms": ["Si1 0.00 0.00 0.00", "Cl2 3.24 -1.49 -0.88", "Cl3 3.03 0.29 1.90", "Mo4 2.96 -1.23 -3.58", "Si 2.33 0.15 -0.01", "Cl -0.93 1.63 -0.87", "Cl -0.58 -1.71 -1.03", "Cl -0.70 -0.14 1.91", "Cl 2.91 1.85 -1.04", "Mo 2.05 -2.49 -5.75", "Mo 3.86 0.07 -5.75", "Mo 0.21 -1.26 -3.58", "Mo 2.08 1.41 -3.58", "Mo -0.67 1.38 -3.58", "Mo 3.88 -3.80 -3.64", "Mo 5.70 -1.21 -3.64", "Mo 4.77 -2.49 -5.76", "Mo 1.15 0.07 -5.74", "Mo 1.15 -3.82 -3.64", "Mo 4.81 1.36 -3.63", "Mo 8.38 -1.21 -3.64", "Mo 3.88 3.96 -3.66", "Mo -1.58 -3.81 -3.66"]}, "run_times": ["the ground state of a slab in VASP, in PBEsol and then RPBE and then r²SCAN (72 atoms): 3,791 s on 16 vCPUs (AMD EPYC).", "a core hole of a slab in VASP, in PBEsol and then RPBE and then r²SCAN, 4 runs (72 atoms): 3,395 to 5,017 s each on 16 vCPUs (AMD EPYC)."]}